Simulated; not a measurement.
{"series": "Adsorption of H2O on wurtzite ZnO(10-10), beyond DFT", "what_changes": "how the surface is ended", "about": "These values are gathered from the members' own records, and the series may have further members that aren't given here. A pair of members is compared in the methods that have both. The methods disagree on it if two put it in opposite orders, each by more than any stated margin, and it's otherwise too close to tell if one is within that margin. Signs are counted likewise. A percentage is null where the mean size is within the margin. Agreement between methods doesn't show that they're right.", "quantities": [{"quantity": "adsorption energy, in eV", "methods_and_checks": ["Plane-wave PAW DFT, with one adsorbate in a periodic slab's cell. A learned potential proposed the poses, r²SCAN+rVV10 relaxed the best, and the other functionals took its lowest structure, which they relaxed again on metals and left as it was elsewhere, so another form may be lower in them. Each value is for the lowest structure found in which the adsorbate stays whole, counted from the clean slab and the free adsorbate, and is negative for binding. A member that reacted in every start, or in effect in its lowest structure, is missing. Reactions weren't searched for and no barrier was calculated, so a member with no remark on a lower product may be only metastable too. Members can also differ in their cell, as each one's coverage shows, and unlike surfaces in their slab's thickness and in how fully they're ended. The methods beyond DFT are single points on r²SCAN+rVV10's structures. The RPA takes the whole slab and PBEsol's orbitals, and rSE adds renormalised single excitations. A CCSD(T)-corrected value is RPA+rSE's on the slab, or failing that r²SCAN+rVV10's, plus CCSD(T)'s difference from it on a capped cluster."], "members": [{"member": "bare wurtzite ZnO(10-10)", "note": "0.7 per nm²; O bonded to the surface's Zn at 2.03 Å, hydrogen-bonded; in RPA+rSE its class passed our check against measurements", "RPA+rSE": -1.17, "RPA": -1.09, "r²SCAN+rVV10": -1.28, "rev-vdW-DF2": -1.14, "RPBE-D3": -1.14, "HSE06-D3": -1.19, "ωB97M-V": -1.22}, {"member": "fluorinated wurtzite ZnO(10-10), with 11.9 F per nm²", "note": "0.7 per nm²; O bonded to the surface's Zn at 2.03 Å, hydrogen-bonded; counted from a metastable form of the clean slab; in r²SCAN+rVV10 its class is unchecked against measurements; in RPA+rSE its class is unchecked against measurements", "RPA+rSE": -0.76, "RPA": -0.62, "r²SCAN+rVV10": -0.88, "rev-vdW-DF2": -0.7, "RPBE-D3": -0.66, "HSE06-D3": -0.73, "ωB97M-V": -0.75}, {"member": "hydroxylated wurtzite ZnO(10-10), with 3.0 terminal OH, 3.0 bridging OH and 3.0 H₂O per nm²", "note": "0.7 per nm²; hydrogen-bonded; in r²SCAN+rVV10 its class is unchecked against measurements; in RPA+rSE its class is unchecked against measurements", "RPA+rSE": -0.57, "RPA": -0.44, "r²SCAN+rVV10": -0.66, "rev-vdW-DF2": -0.58, "RPBE-D3": -0.52, "HSE06-D3": -0.62, "ωB97M-V": -0.54}], "agreement": {"margin": 0.05, "all methods": {"on_each_member's_sign": {"agree": 3, "disagree": 0}, "on_each_pair's_order": {"agree": 3, "disagree": 0}}, "RPA against RPA+rSE": {"on_each_member's_sign": {"agree": 3, "disagree": 0}, "on_each_pair's_order": {"agree": 3, "disagree": 0}, "mean_difference": 0.117, "mean_absolute_difference_as_percent_of_the_mean_size": 14.0, "mean_absolute_difference_in_changes_between_members_as_percent_of_their_mean_size": 10.0}, "r²SCAN+rVV10 against RPA+rSE": {"on_each_member's_sign": {"agree": 3, "disagree": 0}, "on_each_pair's_order": {"agree": 3, "disagree": 0}, "mean_difference": -0.107, "mean_absolute_difference_as_percent_of_the_mean_size": 12.8, "mean_absolute_difference_in_changes_between_members_as_percent_of_their_mean_size": 5.0}, "rev-vdW-DF2 against RPA+rSE": {"on_each_member's_sign": {"agree": 3, "disagree": 0}, "on_each_pair's_order": {"agree": 3, "disagree": 0}, "mean_difference": 0.0267, "mean_absolute_difference_as_percent_of_the_mean_size": 4.0, "mean_absolute_difference_in_changes_between_members_as_percent_of_their_mean_size": 11.7}, "RPBE-D3 against RPA+rSE": {"on_each_member's_sign": {"agree": 3, "disagree": 0}, "on_each_pair's_order": {"agree": 3, "disagree": 0}, "mean_difference": 0.06, "mean_absolute_difference_as_percent_of_the_mean_size": 7.2, "mean_absolute_difference_in_changes_between_members_as_percent_of_their_mean_size": 11.7}, "HSE06-D3 against RPA+rSE": {"on_each_member's_sign": {"agree": 3, "disagree": 0}, "on_each_pair's_order": {"agree": 3, "disagree": 0}, "mean_difference": -0.0133, "mean_absolute_difference_as_percent_of_the_mean_size": 4.0, "mean_absolute_difference_in_changes_between_members_as_percent_of_their_mean_size": 13.3}, "ωB97M-V against RPA+rSE": {"on_each_member's_sign": {"agree": 3, "disagree": 0}, "on_each_pair's_order": {"agree": 3, "disagree": 0}, "mean_difference": -0.00333, "mean_absolute_difference_as_percent_of_the_mean_size": 3.6, "mean_absolute_difference_in_changes_between_members_as_percent_of_their_mean_size": 13.3}}}]}